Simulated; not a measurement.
{"formula": "Cs4Pm3TbSe8", "space_group": "R-3m", "property": "band gap", "method": {"name": "HSE06, without phonons or spin–orbit coupling", "program": "our DFT code", "known_error": "In our tests on six semiconductors with 4f electrons in the core, HSE06's gap was narrower than the measured one, mostly an edge of absorption, by 0.35 eV on average and by up to 0.6."}, "notes": ["Whether the gap is direct is left open, since the calculated cell is nearly 4 copies of a smaller one, whose bands it folds together.", "Real 4f levels can lie within the gap, and absorb light below it.", "The remaining notes are on the crystal's structure and ground state.", "Pm and Tb are calculated as trivalent, with their 4f electrons held in the core, so those moments and levels are left out. Their PAW files are pslibrary's, regenerated with an added f projector that was set by agreement with VASP."], "values": {"band_gap_eV": 2.54, "gap_type": null, "least_direct_gap_eV": null}, "structure": {"cell": {"a": 8.588, "c": 25.005}, "sites": [["Cs", "3a", 0, 0, 0], ["Cs", "9e", 0.5, 0, 0], ["Pm", "9d", 0.5, 0, 0.5], ["Tb", "3b", 0, 0, 0.5], ["Se", "6c", 0, 0, 0.2306], ["Se", "18h", 0.1641, 0.8359, 0.5632]], "relaxed_in": "r²SCAN+rVV10", "starting_structure": "a calculated one from the Alexandria database"}, "ground_state": {"method": "r²SCAN+rVV10", "program": "our DFT code", "energy_above_hull_meV_per_atom": 2, "band_gap_eV": 2.06, "magnetic_order_without_4f_moments": "none"}, "run_times": {"this_property": ["Our DFT code, HSE06 single point with band energies (16 atoms, 25 k-points, bands at 2 k-points): 3.1 min on 16 vCPUs (Intel Xeon)."]}}